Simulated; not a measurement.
{"formula": "Mg2ZnMoN4", "space_group": "I-42m", "property": "piezoelectric response", "method": {"name": "r²SCAN, from the Berry phases and stresses of strained cells, the Born charges and the vibrations at Γ, at 0 K", "program": "dft", "known_error": "In our tests of r²SCAN on three crystals like wurtzite, d₃₃ was 2 to 20% from the measured one, and a soft crystal's coefficients, or those whose electrons' and atoms' parts largely cancel, can be much further off."}, "notes": ["The coefficients are the independent ones of one domain, in Voigt's notation, with x along a and y in the plane of a and b. e is for a held strain, and d for a free crystal. Both change sign in the inverted crystal.", "The remaining notes are on the crystal's structure and ground state.", "The gap in r²SCAN is typically 20 to 30% too narrow, by our tests."], "caution": "Some of these results are doubtful; see the notes after them.", "structure": {"cell": {"a": 4.641, "c": 9.326}, "sites": [["Mg", "4d", 0, 0.5, 0.25], ["Zn", "2a", 0, 0, 0], ["Mo", "2b", 0, 0, 0.5], ["N", "8i", 0.2316, 0.2316, 0.3846]], "relaxed_in": "r²SCAN", "starting_structure": "a calculated one from the Alexandria database"}, "values": {"largest_longitudinal_e_C_per_m2": 0.44, "largest_longitudinal_d_pC_per_N": 2.6, "largest_shear_d_pC_per_N": 4.8, "size_of_hydrostatic_d_pC_per_N": 0.0, "largest_longitudinal_g_mV_m_per_N": 25.2, "largest_thickness_coupling_k2_percent": 0.8, "largest_shear_thickness_coupling_k2_percent": 1.7, "largest_clamped_film_e31f_C_per_m2": 0.4, "largest_harvesting_figure_GPa": 1.5, "e_C_per_m2": {"e14": -0.4, "e36": -0.35}, "d_pC_per_N": {"d14": -4.8, "d36": -3.9}, "elastic_constants_GPa": {"C11": 193, "C12": 112, "C13": 114, "C33": 202, "C44": 83.1, "C66": 89.3}}, "ground_state": {"method": "r²SCAN", "program": "dft", "energy_above_hull_meV_per_atom": 34, "magnetic_order": "none"}, "notes_on_the_results": {"notes": ["The longitudinal e is largest in size along (x, y, z) = (0.58, 0.58, 0.58), at −0.44 C/m². Of that, +1.13 comes from the electrons with the atoms held, and −1.57 from the atoms' shifts.", "A plate's most nearly longitudinal thickness vibration has a coupling k² of up to 0.8%, with the plate's normal along (x, y, z) = (0.56, 0.56, 0.61). Along it, the static permittivity with the cell held is 11.5, and the stiffness against stretching is 254 GPa. A shear thickness vibration's k² is up to 1.7%, with the normal along the lattice's [110]. Its motion is along (x, y, z) = (0.00, 0.00, 1.00), with an e of 0.40 C/m² in size and a stiffness at zero field of 83.1 GPa. The static permittivity along that normal is 12.8.", "In a film that its substrate holds in the plane, the transverse coefficient e₃₁,f, which is the charge on its faces for a stretch in the plane, is up to 0.40 C/m² in size, with the film's normal along a. With that normal, e₃₁,f is −0.40 C/m² for a stretch along (x, y, z) = (0.00, 0.71, 0.71), against +0.40 for one across that. Of the −0.40, +1.05 comes from the electrons with the atoms held, and −1.45 from the atoms' shifts, to which the vibration at 690 cm⁻¹ (83% N and 17% Mo, by kinetic energy) gives −0.84. The harvesting figure e₃₁,f²/ε is up to 1.5 GPa, with the normal along c, where e₃₁,f is 0.35 C/m² in size and the film's relative permittivity is 9.1.", "In size, the largest longitudinal d is 2.6 pC/N, along (x, y, z) = (0.58, 0.58, 0.58). The largest voltage coefficient g of a plate with electrodes on its faces, which is d over the free crystal's permittivity, both along its normal, is 25.2 mV m/N, along (x, y, z) = (0.56, 0.56, 0.62). The largest shear coefficient of any cut is 4.8 pC/N in size, with the field along a, and the shear in the plane normal to the field. The crystal isn't polar, so an equal pressure on all sides gives no polarisation.", "The electrons' and the atoms' parts largely cancel, so e and the figures that follow from it are rough."]}, "run_times": {"this_property": ["r²SCAN DFPT Γ-point phonons, permittivity and Born charges with their ground state (8 atoms, 128 k-points, further k-points of its own for the field's response): 18 s on 16 vCPUs (Intel Xeon).", "r²SCAN single point with Berry-phase polarisation, 5 runs (8 atoms, 6×6×6 k-mesh): 8 to 18 s each on 4 vCPUs (Intel Xeon), summing to 65 s.", "Together these used 9.1 vCPU-minutes."]}}